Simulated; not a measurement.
{"formula": "Cd2SiAs4", "space_group": "Pnma", "property": "point defect", "of": {"defect": "O on As's site", "site": ["As", "4c", 0.1049, 0.25, 0.9625]}, "method": {"name": "r²SCAN supercell at one k-point, searched from several starting structures in PBEsol, corrected for its size, and set against HSE06's band edges", "program": "VASP 6.6.1, with our DFT code for the band edges and the permittivity, and pydefect 0.10.1 for the correction"}, "notes": ["O₂ is taken as no richer than at 1000 K and 1 bar, and all else is at 0 K.", "Only the nearest neighbours are listed, so longer bonds may be left out."], "structure": {"cell": {"a": 7.279, "b": 7.362, "c": 12.652}, "sites": [["Cd", "8d", 0.0986, 0.0158, 0.13], ["Si", "4c", 0.4187, 0.25, 0.9195], ["As", "4c", 0.1049, 0.25, 0.9625], ["As", "4c", 0.1099, 0.25, 0.4264], ["As", "8d", 0.0389, -0.005, 0.673]], "relaxed_in": "r²SCAN", "starting_structure": "a guess, made by putting other elements into another crystal's structure, and relaxing or resizing it with learned potentials"}, "values": {"host_band_gap_eV": 0.77, "stable_charges": [1, -1], "transition_levels": [{"charges": "+1/-1", "above_valence_band_eV": 0.2, "below_conduction_band_eV": 0.57}], "formation_energy_with_fermi_level_at_valence_band_top_eV": {"+1": 2.46, "0": 2.82, "-1": 2.86}, "formation_energy_with_fermi_level_in_mid_gap_eV": 2.47, "growth_for_these_energies": {"favours_the_defect": "most", "chemical_potentials_from_elements_at_0_K_eV": {"O": -4.35, "As": -0.11}, "in_equilibrium_with": ["the phases into which the crystal would decompose, in its place", "solid CdAs₂ from the Materials Project", "solid CdSiAs₂ from the Materials Project", "solid Cd₃As₂ from the Materials Project", "solid SiO₂ from the Materials Project"]}}, "ground_state": {"method": "r²SCAN", "program": "our DFT code", "energy_above_hull_meV_per_atom": 6, "magnetic_order": "none"}, "notes_on_the_results": {"notes": ["Charges from +1 to −1 were calculated, in a supercell of 56 atoms whose images lie 10.4 Å apart. There, at one mean-value k-point, away from Γ, VASP relaxed 15 defect structures with PBEsol, and then, with r²SCAN, the best at each charge that the defect held. A relaxation stops, often at its first step in the second functional, once it is predicted to gain under 4 meV more in the first or 8 meV in the second, and that gain is counted. One that runs out of steps may have up to 50 meV left. The size correction (after Kumagai and Oba) uses a static permittivity of 15.3 to 17.7 by axis. Of three sites it is on the one that is lowest at a charge of +1, by 0.01 and 1.07 eV in PBEsol. Its other charges were started only there, and on another site its levels may differ.", "Aligned by the mean electrostatic potential, HSE06's valence-band top lies 0.13 eV below r²SCAN's, and its conduction-band bottom 0.14 eV above r²SCAN's, whose gap is 0.50 eV with the supercell's settings. Unless it is said below, a deep level stays put while those edges move, so its depth changes by that edge's shift.", "The level (+1/−1) takes more than one electron at once (negative U), and there the charge 0 lies 0.16 eV higher.", "At a charge of +1, it has 1 Si at 1.63 Å and 2 Cd at 2.47 Å, where As had 1 Si at 2.35 Å and 4 Cd at 2.73 Å (of which 2 Cd are now 3.47 to 3.55 Å away), and lies 0.7 Å off the site. At a charge of −1, it has 1 Si at 1.62 Å and 2 Cd at 2.43 to 2.49 Å, where As had 1 Si at 2.35 Å and 4 Cd at 2.73 Å (of which 2 Cd are now 3.17 to 3.25 Å away), and lies 0.9 Å off the site.", "These energies put the crystal 6 meV per atom above its competing phases of other formulas, which is within the functional's error, so it is taken as level with them, which narrows the chemical potentials' range or fixes them.", "At a charge of +1 the defect can capture an electron from the conduction-band bottom, which frees 0.41 eV. Its luminescence isn't settled, since with the atoms held the charge of 0 didn't stay on the defect, so these numbers are only for information. The atoms then move, by 9.5 amu^½ Å in mass-weighted distance, and give 0.17 eV to phonons, so the emission peaks at 0.24 eV. Of that relaxation, 0.02 eV is the correction for the cell's size, mostly for the ions' polarisation beyond it. The motion and its forces are only those within the cell. By the forces that set off that motion, the phonons' mean energy is 12 meV, and so the Huang–Rhys factor is 15. That makes the band 0.10 eV wide at half its height in the cold, and 0.22 eV at 300 K. The two states' parabolas cross 0.08 eV up, which is the classical barrier to capture without light. Any error in HSE06's gap passes into these energies. This capture is at the level (+1/0), 0.36 eV above the valence-band top and 0.41 eV below the conduction-band bottom. That isn't among the levels above, since the state at a charge of 0 misses being stable by 0.16 eV where it comes nearest. In that state, with one unpaired electron, it has 1 Si at 1.63 Å and 4 Cd at 2.71 to 2.78 Å, where As had 1 Si at 2.35 Å and 4 Cd at 2.73 Å, and lies 0.5 Å off the site.", "The remaining notes are on the crystal's structure and ground state.", "At its size, the gap in r²SCAN is typically 20 to 40% too narrow, by our tests, and can be under half the real one."], "on_the_method": {"known_error": "Twenty donors' levels were 0.15 eV from measured ones on average, but the seven deeper than 0.1 eV were 0.4 off and the worst 1.4; formation energies were 0.5 eV off for Schottky and Frenkel pairs, nearly all in halides, and a like calculation of neutral oxygen vacancies was 0.8 eV off."}}, "run_times": {"this_property": ["Our DFT code, r²SCAN single point (28 atoms, 18 k-points): 19 s on 4 vCPUs (Intel Xeon).", "Our DFT code, HSE06 single point with band energies (28 atoms, 24 k-points, bands at 4 k-points): 5.4 min on 32 vCPUs (Intel Xeon).", "Our DFT code, r²SCAN single point with band energies (28 atoms, 32 k-points, bands at 4 k-points): 17 s on 16 vCPUs (Intel Xeon).", "Our DFT code, r²SCAN DFPT Γ-point phonons, permittivity and Born charges with their ground state (28 atoms, 36 k-points, 144-point k-mesh for the density and further k-points of its own for the field's response): 10 min on 16 vCPUs (Intel Xeon).", "pydefect, finite-size charge corrections, 14 runs: 1 to 3 s each on 4 vCPUs (AMD EPYC), summing to 31 s.", "Its runs, timed or not, include those on the perfect crystal, and any on an element, but not those behind its hull of competing phases."]}}